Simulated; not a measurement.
{"formula": "C20H17GeN", "space_group": "P-1", "property": "relaxed structure and formation energy", "method": {"name": "r²SCAN+rVV10", "program": "dft", "known_error": "On molecular and organic crystals with hydrogen in our tests, none with a Hubbard U, it put 14 formation energies 0.1 eV per atom below their measured enthalpies, and made volumes 5% too small, on average. Its competing phases and elements may have used any of our builds. Put on one zero, their energies agreed within 0.13 meV per atom in nine of ten, but about one magnetic run in fifty ended in another state."}, "notes": ["The hull is built from a list of measured and predicted phases of these elements, in the same method. Most of those were relaxed by a learned potential and then loosely by DFT, which in a few left the potential's cell as it was.", "The formation energy leaves out zero-point energy, which matters with so much hydrogen.", "The cohesive energy is relative to free atoms, and not to free molecules.", "An organic compound can lie far above the hull and still keep, since its bonds change only over high barriers.", "The groups are judged by their atoms' distances, and leave out bonds to metals.", "A label such as H1 counts that element's sites, in the structure's order.", "Our list of phases has no other structure of this formula, so none was compared.", "In a crystal of molecules, the gap in r²SCAN+rVV10 was typically 35 to 45% narrower than by G₀W₀ in our tests."], "structure": {"cell": {"a": 9.23, "b": 9.326, "c": 9.578, "alpha": 92.33, "beta": 108.05, "gamma": 98.17}, "sites": [["N", "2i", 0.1736, 0.1293, 0.0141], ["H", "2i", 0.0262, 0.8, 0.5434], ["H", "2i", 0.0653, 0.0675, 0.676], ["H", "2i", 0.0782, 0.8588, 0.8704], ["H", "2i", 0.0874, 0.6725, 0.1266], ["H", "2i", 0.1336, 0.4233, 0.7514], ["H", "2i", 0.167, 0.9364, 0.179], ["H", "2i", 0.2485, 0.4666, 0.0932], ["H", "2i", 0.3095, 0.6152, 0.5825], ["H", "2i", 0.3224, 0.0419, 0.4332], ["H", "2i", 0.3426, 0.0959, 0.8144], ["H", "2i", 0.3562, 0.921, 0.9909], ["H", "2i", 0.3783, 0.3906, 0.2371], ["H", "2i", 0.3929, 0.8805, 0.6336], ["H", "2i", 0.4136, 0.4888, 0.8691], ["H", "2i", 0.4435, 0.3915, 0.5143], ["H", "2i", 0.4667, 0.7413, 0.2674], ["H", "2i", 0.4722, 0.2617, 0.0114], ["Ge", "2i", 0.135, 0.4163, 0.3009], ["C", "2i", 0.0846, 0.6358, 0.8013], ["C", "2i", 0.0964, 0.2136, 0.5162], ["C", "2i", 0.1498, 0.7763, 0.8685], ["C", "2i", 0.1477, 0.1385, 0.6401], ["C", "2i", 0.1543, 0.7167, 0.2385], ["C", "2i", 0.1813, 0.5328, 0.803], ["C", "2i", 0.1937, 0.6243, 0.3508], ["C", "2i", 0.1995, 0.8665, 0.2675], ["C", "2i", 0.2018, 0.3065, 0.4699], ["C", "2i", 0.212, 0.2412, 0.0826], ["C", "2i", 0.2576, 0.3797, 0.1673], ["C", "2i", 0.2794, 0.6848, 0.4934], ["C", "2i", 0.2861, 0.9253, 0.4097], ["C", "2i", 0.3044, 0.1555, 0.7185], ["C", "2i", 0.3085, 0.8125, 0.9365], ["C", "2i", 0.326, 0.8346, 0.5226], ["C", "2i", 0.3403, 0.5699, 0.8697], ["C", "2i", 0.359, 0.3219, 0.5494], ["C", "2i", 0.4041, 0.7097, 0.9363], ["C", "2i", 0.4107, 0.2469, 0.6731]], "relaxed_in": "r²SCAN+rVV10", "before_relaxation": {"source": "a measured one from the Crystallography Open Database", "space_group": "P-1", "cell": {"a": 9.412, "b": 9.44, "c": 9.779, "alpha": 92.02, "beta": 108.7, "gamma": 98.34}, "sites": [["N", "2i", 0.1803, 0.1304, 0.0218], ["H", "2i", 0.0068, 0.7913, 0.5392], ["H", "2i", 0.0779, 0.0877, 0.6691], ["H", "2i", 0.0838, 0.8459, 0.8678], ["H", "2i", 0.1033, 0.6758, 0.1425], ["H", "2i", 0.1338, 0.4412, 0.7589], ["H", "2i", 0.1773, 0.9246, 0.1935], ["H", "2i", 0.2395, 0.4554, 0.0965], ["H", "2i", 0.2979, 0.6189, 0.5669], ["H", "2i", 0.3116, 0.02, 0.4333], ["H", "2i", 0.3364, 0.1114, 0.7987], ["H", "2i", 0.3458, 0.9048, 0.9789], ["H", "2i", 0.3624, 0.3955, 0.2249], ["H", "2i", 0.3718, 0.8674, 0.6173], ["H", "2i", 0.3961, 0.5018, 0.8671], ["H", "2i", 0.4299, 0.3781, 0.5128], ["H", "2i", 0.4866, 0.7433, 0.2805], ["H", "2i", 0.4961, 0.2639, 0.0234], ["Ge", "2i", 0.137, 0.4154, 0.2981], ["C", "2i", 0.0807, 0.6355, 0.8008], ["C", "2i", 0.0989, 0.2195, 0.5131], ["C", "2i", 0.1468, 0.7758, 0.8678], ["C", "2i", 0.1496, 0.147, 0.6373], ["C", "2i", 0.1581, 0.7144, 0.2393], ["C", "2i", 0.1765, 0.5358, 0.8028], ["C", "2i", 0.1933, 0.6212, 0.3484], ["C", "2i", 0.2017, 0.8627, 0.2691], ["C", "2i", 0.2036, 0.3085, 0.465], ["C", "2i", 0.2137, 0.2415, 0.0855], ["C", "2i", 0.2531, 0.3812, 0.1665], ["C", "2i", 0.2734, 0.6802, 0.4907], ["C", "2i", 0.2816, 0.919, 0.4115], ["C", "2i", 0.3028, 0.1608, 0.7142], ["C", "2i", 0.3027, 0.8109, 0.9332], ["C", "2i", 0.317, 0.8284, 0.5207], ["C", "2i", 0.3328, 0.5714, 0.8673], ["C", "2i", 0.3573, 0.3195, 0.544], ["C", "2i", 0.3968, 0.7105, 0.9328], ["C", "2i", 0.4077, 0.2471, 0.6674]]}}, "values": {"formation_energy_eV_per_atom": 0.043, "energy_above_hull_meV_per_atom": 196, "cohesive_energy_eV_per_atom": 5.16, "band_gap_eV": 4.17, "gap_is_direct": false, "least_direct_gap_eV": 4.22, "density_g_per_cm3": 1.48, "volume_Å3_per_atom": 9.91, "magnetic_order": "none", "covalent_groups_of_non_metals_per_formula_unit": {"C2H2N": 1, "C6H5": 3}, "dimensions_of_bonding": 0, "is_polar": false, "nearest_neighbours_Å": {"H–C": 1.08, "N–C": 1.16, "C–C": 1.39, "Ge–C": 1.93}, "neighbours": {"N": "1 C at 1.16 Å", "H1, H2, H3, H4, H5, H6, H7, H8, H9, H10, H11, H12, H13, H14, H15, H16 and H17": "1 C at 1.08 to 1.09 Å", "Ge": "4 C (1 at 1.93, 2 at 1.94 and 1 at 2.00 Å) [GeC₄ tetrahedron, angles 102 to 113°]", "C1, C7 and C9": "2 C at 1.40 Å (119° apart) and 1 Ge at 1.93 to 1.94 Å", "C2, C3, C4, C5, C6, C8, C12, C13, C14, C15, C16, C17, C18, C19 and C20": "1 H at 1.08 to 1.09 Å and 2 C at 1.39 to 1.40 Å (C–C–C 120 to 121°)", "C10": "1 N at 1.16 Å and 1 C at 1.43 Å (N–C–C 179°)", "C11": "2 H at 1.09 Å (108° apart), 1 C at 1.43 Å and 1 Ge at 2.00 Å (C–C–Ge 115°)"}, "lowest_mixture_of_other_formulas": [{"formula": "CH4", "space_group": "I-43m", "share_of_atoms": 0.449, "formation_energy_eV_per_atom": -0.258, "structure_is_from": "the Materials Project"}, {"formula": "C", "share_of_atoms": 0.423}, {"formula": "NH3", "space_group": "P2_13", "share_of_atoms": 0.103, "formation_energy_eV_per_atom": -0.365, "structure_is_from": "the Materials Project"}, {"formula": "Ge", "share_of_atoms": 0.026}], "energy_above_that_mixture_meV_per_atom": 196}, "measured": ["Measured at 100 K: a = 9.412 Å, b = 9.440 Å, c = 9.779 Å, α = 92.02°, β = 108.70° and γ = 98.34° (Samanamu et al., Organometallics, 2012; COD 4078602). The relaxed volume is 4.7% smaller. In the measured cell, the relaxed fractional coordinates put every atom but H within 0.10 Å of its measured place, and every H within 0.24 Å. A measured place of H is often rough, above all where it was found with X-rays, which hardly see H and put it too near the atom that it is bonded to."], "notes_on_the_results": {"notes": ["DFT reaches this structure both by itself and after a learned potential has taken the relaxation's first steps. No distortion of lower symmetry was looked for, except any that an order of spins or orbitals brings, so the crystal may be unstable against one.", "The strongest bonds, judged by their lengths, form separate GeC₂₀NH₁₇ groups, and the shortest contact between those is H–H at 2.21 Å. Between atoms other than H it is N–C at 3.41 Å.", "The formation energy is relative to N₂ molecules, H₂ molecules, diamond Ge and graphite.", "No moments survive from a start with parallel spins.", "The band gap is indirect, from the zone-boundary point k = (0, 0.5, 0) to the zone-boundary point k = (0, 0.5, −0.5). The least direct gap lies at the zone-boundary point k = (0, 0.5, −0.5). Here k is in the reciprocal axes of the conventional cell."]}, "run_times": {"relaxation_and_ground_state": ["The learned potential PET-MAD, first guess at the structure, which DFT may not use (78 atoms): 36 s on 4 vCPUs (Intel Xeon).", "r²SCAN+rVV10 single point, 2 runs (78 atoms, 18 k-points, spin-polarised): 21 to 25 s each on 16 vCPUs (AMD EPYC).", "r²SCAN+rVV10 relaxation, 3 runs (78 atoms): from 28 s (60 k-points, 2 steps) to 75 s (18 k-points, 11 steps) on 16 vCPUs, summing to 2.3 min.", "r²SCAN+rVV10 single point with band energies, 2 runs (78 atoms, 18 k-points): 14 s (bands at 14 k-points) and 43 s (bands at 70 k-points) on 16 vCPUs (AMD EPYC).", "Together these used 67 vCPU-minutes."]}}